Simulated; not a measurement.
{"formula": "In2Se3", "space_group": "P-3m1", "property": "electronic permittivity and Born charges", "method": {"name": "HSE06 perturbation theory, with the ions held, on the structure from r²SCAN+rVV10", "program": "dft", "known_error": "In our tests of HSE06 on 19 crystals without moments, the electronic permittivity was typically 2% from the measured one, and at worst 35% too low."}, "notes": ["The indices and the reflectance, at normal incidence, hold well below the gap and above the vibrations, and the polarisability is by Clausius and Mossotti's relation. A single permittivity is a mean over directions, and the single index and the reflectance follow from the mean electronic permittivity. The principal indices are listed lowest first, and the birefringence is their spread.", "Tensors have x along a and y in the plane of a and b, and a Born tensor is that of the atom at its site's listed position, with a row for each direction of the field. An element's sites are numbered in the structure's order.", "The remaining notes are on the crystal's structure and ground state.", "A real form can lie above another if it is made at high pressure or temperature. DFT can also misrank two forms, as r²SCAN puts rutile above anatase, and hcp Co above bcc."], "caution": "Some of these results are doubtful; see the notes after them.", "structure": {"cell": {"a": 3.955, "c": 9.548}, "sites": [["In", "2d", "1/3", "2/3", 0.1947], ["Se", "1a", 0, 0, 0], ["Se", "2d", "1/3", "2/3", 0.6661]], "relaxed_in": "r²SCAN+rVV10", "starting_structure": "a calculated one from the Materials Project"}, "values": {"electronic_permittivity": 8.37, "refractive_index": 2.89, "principal_refractive_indices": [2.598, 3.03, 3.03], "birefringence": 0.432, "reflectance_below_the_gap": 0.236, "electronic_polarisability_Å3_per_formula_unit": 21.9, "electronic_permittivity_tensor": [[9.18, 0, 0], [0, 9.18, 0], [0, 0, 6.75]], "born_charges_e": [{"site": "In", "mean": 3.52, "tensor": [[4.22, 0, 0], [0, 4.22, 0], [0, 0, 2.12]]}, {"site": "Se1", "mean": -3.27, "tensor": [[-3.81, 0, 0], [0, -3.81, 0], [0, 0, -2.2]]}, {"site": "Se2", "mean": -1.89, "tensor": [[-2.32, 0, 0], [0, -2.32, 0], [0, 0, -1.02]]}]}, "measured": ["Measured on In2Se3 (phase not stated): electronic permittivity 9.53."], "ground_state": {"method": "r²SCAN+rVV10", "program": "dft", "energy_above_hull_meV_per_atom": 20, "magnetic_order": "none"}, "notes_on_the_results": {"notes": ["Where the gap without exact exchange is narrow or closed, as it is here, HSE06's electronic permittivity can be far off.", "The structure's stability wasn't tested in HSE06. In r²SCAN+rVV10 a vibration at Γ is imaginary, at 75i cm⁻¹.", "The remaining notes are on the crystal's structure and ground state.", "The crystal lies 20 meV per atom above another structure of this formula, one built by analogy with a form of In₂S₃, in space group I4_1/amd.", "In r²SCAN+rVV10, a gap as narrow as this crystal's is often half the real one, or less."]}, "run_times": {"this_property": ["HSE06 single point (5 atoms, 72 k-points): 11 s on 16 vCPUs (AMD EPYC).", "HSE06 DFPT permittivity and Born charges with their ground state (5 atoms, 72 k-points, 1,176-point k-mesh for the field's response in a reduced basis, 3×3×3 k-mesh for the exact exchange in that response): 13 min on 32 vCPUs (AMD EPYC).", "Together these used 7.2 vCPU-hours."]}}